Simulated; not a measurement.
{"step": "Si–H + H′₂ → Si–H′ + HH′", "site": "a dangling bond on Si, backed by two Ge and one Si", "place": "0.6 Å into the Si₀.₇₅Ge₀.₂₅ from interface 4, the lower (001) face of Si₀.₇₅Ge₀.₂₅ under SiO₂", "stack": "HfO₂/SiO₂ on Si₀.₇₅Ge₀.₂₅(001)", "series": ["a molecule that takes the H off one passivated site (at H116, a dangling bond on Si, backed by two Ge and one Si) in a stack of HfO₂/SiO₂ on Si₀.₇₅Ge₀.₂₅(001), by the molecule", "the step X–H + H′₂ → X–H′ + HH′ (X is the site's own atom), at the dangling bonds in a stack of HfO₂/SiO₂ on Si₀.₇₅Ge₀.₂₅(001)"], "model": "The clean cell has 289 atoms and is 10.9 × 10.9 Å in the plane. It repeats 16 Å of Si₀.₇₅Ge₀.₂₅, 6 Å of amorphous SiO₂, 10 Å of amorphous HfO₂ and 6 Å of amorphous SiO₂, with no vacuum. The cell is a periodic stack of 16 Å of Si₀.₇₅Ge₀.₂₅(001), at Si's r²SCAN lattice in the plane, and 10 Å of amorphous HfO₂, of about 9.5 g/cm³, with 6 Å of amorphous SiO₂ between them on each side. The alloy is ordered, and its outermost plane on each face is all Si. The channel's two faces have 24 Si–O and 4 Si–H bonds, and 2 Si–Si between their own atoms. The film has just enough oxygen to close every shell. The learned potentials NEP89 and PET-MAD melted the film and cooled it over about 160 ps, with restraints that kept the faces' chosen bonds, the layers and a small dipole, and kept it from crystallising. It was chosen from several such quenches for a clean gap and a weak field in the channel, in r²SCAN, as HfO₂/SiO₂ on Si(001), whose elements were then changed. r²SCAN made and undid 12 defects in it, to let it settle, and relaxed its atoms and its period. A real interface has many local structures, and this is only one model.", "method": "Plane-wave PAW DFT in our DFT code, with waves that fade out about a cutoff of 510 eV and end at 561, the one k-point (¼, ¼, ¼) and 0.01 eV of Gaussian smearing. A model of springs sketched routes for this step, with its possible partners and the sides from which they meet. A learned potential followed those, and proposed 3 routes. The meta-GGA r²SCAN took a single point at each one's top, and relaxed the ends of each, with all atoms free in a fixed lattice. It ran a climbing-image nudged elastic band of five inner images on 1 of them. That path dipped under an end, so it was run again from the dip. The screened hybrid HSE06 then relaxed that route's ends and band again. The values in the double range-separated hybrid HISS are single points on HSE06's structures. The values in r²SCAN+rVV10 and the GGA RPBE are single points on r²SCAN's structures. The periodic images of each stage's fitted dipole are removed by this study's own model of layered dielectrics. Every functional's start, top and end were solved with a search for lower electronic states. This is one step at one site of one model, and another mechanism can be lower. The energies have no vibrations, tunnelling or temperature.", "known_errors": "Against 10 measured activation energies of H₂'s reaction with dangling bonds and of the H's loss, with zero-point terms, HSE06 was 0.35 eV off on average (16% of their size). That missed our marks, but beat predicting no change between like cases. The others' mean misses were: HISS 0.36 eV (17%), r²SCAN 0.39 eV (18%). At the Si and Ge of a channel, its barriers counted from H₂ in the gas were on average 0.33 eV too low (21%), and its energies to free an H atom 0.48 eV too high (18%). Some of the measured barriers count from H₂ dissolved in the oxide, which could move that first error by 0.1 eV (6%) either way. Those are all in Si, SiGe, SiC or SiO₂, and no other material's, passivant's or step's energy was checked. In 162 cases drawn at random, a wider search from another seed found a top over 0.1 eV lower in r²SCAN for 11, by up to 1.05 eV (65% of its barrier). In 124 cases, VASP's r²SCAN barrier on the same structures differed by 0.01 eV on average (0.9%).", "notes": ["In HSE06 the path passes a well of at least 2.04 eV, so it is more than one step, and only one of its tops was climbed."], "conventions": "The reaction energy is the end's less the start's. Each is this route's own local minimum, with the reactants or the products side by side, and their lowest form can lie well under it. Atoms keep their numbers in the clean stack, but for added ones and the site's own H, which follow those, and z runs across the layers. Each near atom is given in one periodic image, so a bond may cross the cell's edge. An IAO charge is an atom's charge in our DFT code's intrinsic atomic orbitals.", "bonds_in_HSE06": {"broken": ["Si6–H290", "H291–H292"], "formed": ["Si6–H291", "H290–H292"]}, "barrier_eV": {"HSE06": 2.83, "HISS": 3.18, "r²SCAN": 2.74, "r²SCAN+rVV10": 2.71, "RPBE": 2.44}, "reverse_barrier_eV": {"HSE06": 2.83, "HISS": 3.18, "r²SCAN": 2.74, "r²SCAN+rVV10": 2.71, "RPBE": 2.43}, "reaction_energy_eV": {"HSE06": 0.0, "HISS": 0.0, "r²SCAN": 0.0, "r²SCAN+rVV10": 0.0, "RPBE": 0.0}, "eV over the neutral passivated site alone and H₂ in the gas": {"start": {"HSE06": 0.36, "HISS": 0.31, "r²SCAN": 0.31, "r²SCAN+rVV10": 0.21, "RPBE": 0.66}, "top": {"HSE06": 3.19, "HISS": 3.49, "r²SCAN": 3.05, "r²SCAN+rVV10": 2.92, "RPBE": 3.1}, "end": {"HSE06": 0.36, "HISS": 0.31, "r²SCAN": 0.31, "r²SCAN+rVV10": 0.21, "RPBE": 0.66}}, "agreement_of_the_functionals": {"spread_of_the_barrier": "0.74 eV, or 26% of HSE06's barrier", "all_give_the_reaction_energy_one_sign": true}, "paths": {"HSE06": {"distance_along_it_angstrom": [0.0, 2.12, 4.51, 5.68, 8.13, 10.34, 11.89], "uncorrected_energy_eV": [0.0, 2.83, 0.52, 1.02, 2.56, 1.5, 0.0], "lengths_angstrom": {"Si6–H290": [1.47, 2.02, 2.66, 2.8, 2.41, 2.78, 3.15], "Si6–H291": [2.73, 2.37, 1.46, 1.46, 2.36, 1.48, 1.47], "H290–H292": [2.41, 0.81, 0.75, 0.74, 0.75, 0.74, 0.74], "H291–H292": [0.74, 1.4, 2.31, 2.17, 2.64, 2.12, 2.35]}}, "r²SCAN": {"distance_along_it_angstrom": [0.0, 1.59, 3.24, 4.98, 6.81, 9.19, 9.87], "uncorrected_energy_eV": [0.0, 0.14, 2.74, 2.01, 1.93, 0.04, 0.0], "lengths_angstrom": {"Si6–H290": [1.47, 1.47, 1.96, 2.44, 2.42, 2.67, 3.16], "Si6–H291": [2.74, 2.66, 2.71, 3.2, 1.64, 1.47, 1.47], "H290–H292": [2.42, 2.16, 0.84, 0.75, 0.75, 0.74, 0.74], "H291–H292": [0.74, 0.75, 1.35, 2.65, 2.68, 2.71, 2.36]}}}, "hydrogen's_vibrations_in_r²SCAN": {"moving_atoms_with_all_others_held": ["H290", "H291", "H292"], "harmonic_modes_per_cm": {"start": [284, 316, 372, 394, 579, 592, 677, 2278, 4372], "top": ["938i", 259, 516, 608, 781, 894, 922, 963, 2797], "end": [284, 311, 370, 392, 580, 591, 677, 2278, 4375]}, "zero_point_energy_to_add_eV": {"barrier": {"H": -0.132, "D": -0.093}, "reverse_barrier": {"H": -0.131, "D": -0.093}, "reaction_energy": {"H": 0.0, "D": 0.0}}}, "rates": {"about": "Estimates as (kT/h) exp(−barrier/kT), with any zero-point term above, and with no entropy or tunnelling. They are for atoms that already lie as at that end, so the supply of a reactant isn't in them. A barrier under 0.15 eV has none, nor has a path with no top between its ends, or an end that is held or that lies over a dip. The isotope ratio is from the harmonic partition functions of the modes above. An error of 0.1 eV is a factor of 18 at 125 °C, and of 6 at 400 °C.", "forward at 125 °C": {"log10_per_second": {"HSE06": -21.2, "HISS": -25.7, "r²SCAN": -20.1, "r²SCAN+rVV10": -19.7, "RPBE": -16.3}, "spread_in_decades": 9.4, "rate_over_that_with_D_for_every_moving_H": 4.5}, "forward at 400 °C": {"log10_per_second": {"HSE06": -7.1, "HISS": -9.7, "r²SCAN": -6.4, "r²SCAN+rVV10": -6.2, "RPBE": -4.1}, "spread_in_decades": 5.6, "rate_over_that_with_D_for_every_moving_H": 2.8}, "reverse at 125 °C": {"log10_per_second": {"HSE06": -21.2, "HISS": -25.7, "r²SCAN": -20.1, "r²SCAN+rVV10": -19.7, "RPBE": -16.2}, "spread_in_decades": 9.5, "rate_over_that_with_D_for_every_moving_H": 4.5}, "reverse at 400 °C": {"log10_per_second": {"HSE06": -7.1, "HISS": -9.7, "r²SCAN": -6.4, "r²SCAN+rVV10": -6.2, "RPBE": -4.1}, "spread_in_decades": 5.6, "rate_over_that_with_D_for_every_moving_H": 2.8}}, "electrons_in_HSE06": {"gap of Si₀.₇₅Ge₀.₂₅, eV": 0.91, "start": {"iao_charges": {"H290": -0.09, "H291": -0.04, "H292": 0.04, "Si6": 0.12}}, "top": {"iao_charges": {"H290": 0.01, "H291": 0.01, "H292": -0.02, "Si6": -0.01}, "localised orbitals over the valence edge of Si₀.₇₅Ge₀.₂₅": [{"eV": -0.41, "spin": "both", "filling": 1.0, "largest_shares": {"Si6": 0.19, "Si5": 0.07, "H290": 0.05, "Si24": 0.04}}, {"eV": 1.08, "spin": "both", "filling": 0.0, "largest_shares": {"Si6": 0.21, "H291": 0.07, "Si21": 0.07, "Si24": 0.05}}]}, "end": {"iao_charges": {"H290": 0.04, "H291": -0.09, "H292": -0.04, "Si6": 0.12}}}, "ends_in_HSE06": {"start": [{"atom": "H290", "bonds_angstrom": {"Si6": 1.47}}, {"atom": "H291", "bonds_angstrom": {"H292": 0.744}}, {"atom": "H292", "bonds_angstrom": {"H291": 0.744}}, {"atom": "Si6", "bonds_angstrom": {"H290": 1.47, "Ge9": 2.363, "Ge16": 2.366, "Si5": 2.383}, "bond_angles_degrees": [104.7, 107.0, 108.9, 110.3, 112.4, 113.0]}], "end": [{"atom": "H290", "bonds_angstrom": {"H292": 0.745}}, {"atom": "H291", "bonds_angstrom": {"Si6": 1.47}}, {"atom": "H292", "bonds_angstrom": {"H290": 0.745}}, {"atom": "Si6", "bonds_angstrom": {"H291": 1.47, "Ge9": 2.363, "Ge16": 2.366, "Si5": 2.383}, "bond_angles_degrees": [104.7, 107.0, 108.9, 110.3, 112.5, 113.0]}]}, "near_atoms_in_HSE06_angstrom": {"start": {"H292": [-0.44, 0.83, -0.58], "H290": [-1.16, -1.47, -0.71], "H291": [-0.57, 0.65, 0.13], "O113": [2.04, 0.96, -1.01], "Si6": [-1.61, -1.82, 0.64], "Si3": [2.22, 1.75, 0.41], "Ge16": [-2.41, 0.03, 1.86], "O180": [0.15, 2.06, -2.24], "Ge9": [0.25, -2.6, 1.88], "Si11": [0.46, 2.8, 1.63], "Si203": [1.66, 1.52, -2.48], "O213": [-2.1, -0.06, -2.61], "O276": [-0.22, -2.07, -2.82], "Si24": [-0.88, 1.44, 3.08], "O108": [-2.39, 2.82, 0.27], "Si131": [-1.75, -1.53, -3.16], "Si7": [-3.49, 1.65, 0.52], "O111": [1.01, -3.71, -1.01], "Si243": [1.11, -3.01, -2.46], "Si8": [-1.21, 3.92, 0.33], "Si154": [-0.96, 3.2, -2.54], "O161": [-2.93, -2.47, -2.63], "Si5": [-3.22, -3.58, 0.64]}, "top, those over 0.1 Å from the start": {"H292": [0.0, 0.0, 0.0], "H290": [-0.31, -0.61, -0.43], "H291": [-0.76, 0.18, 1.16], "Si6": [-1.69, -1.85, 0.38], "Ge16": [-2.29, 0.16, 1.79], "Ge9": [0.13, -2.56, 1.8], "Si24": [-0.89, 1.57, 3.17]}, "end, those over 0.1 Å from the start": {"H292": [-0.58, 0.64, 0.14], "H290": [-0.44, 0.83, -0.57], "H291": [-1.16, -1.48, -0.71]}}, "run_times": ["r²SCAN relaxation in our DFT code (289 atoms): 197 s on 16 vCPUs (AMD EPYC).", "r²SCAN single point with a search for lower states in our DFT code (289 atoms): 242 s on 32 vCPUs (AMD EPYC).", "sketches of the reaction's routes from a model of springs: 4 s on 2 vCPUs (AMD EPYC).", "searches for saddles and their ends with a learned potential, and not DFT (291 atoms): 166 s on one shared H100.", "r²SCAN single point in our DFT code, 3 runs (291 atoms): 141 to 308 s each on 16 vCPUs (Intel Xeon, Intel Xeon 6975P-C).", "r²SCAN relaxation of a reaction's end in our DFT code, 8 runs (291 atoms): 188 to 822 s each on 16 vCPUs (AMD EPYC, AMD EPYC 9755, Intel Xeon, Intel Xeon 6975P-C).", "r²SCAN elastic band in our DFT code, 2 runs (291 atoms): 2,657 to 5,066 s each on 32 vCPUs (AMD EPYC 9755, Intel Xeon).", "r²SCAN single point with a search for lower states in our DFT code, 4 runs (291 atoms): 21 to 36 s each on one H100.", "HSE06 relaxation in our DFT code (289 atoms): 642 s on 32 vCPUs (AMD EPYC).", "HSE06 single point with a search for lower states in our DFT code (289 atoms): 87 s on one H200.", "HSE06 relaxation of a reaction's end in our DFT code, 2 runs (291 atoms): 25 to 31 s each on one H100.", "HSE06 elastic band in our DFT code (291 atoms): 331 s on one H100.", "HSE06 single point with a search for lower states in our DFT code, 4 runs (291 atoms): 81 to 117 s each on one H100.", "HISS single point with a search for lower states in our DFT code, 5 runs (289 to 291 atoms): 97 to 180 s each on one H100.", "RPBE single point with a search for lower states in our DFT code, 4 runs (291 atoms): 14 to 29 s each on one H100.", "RPBE single point with a search for lower states in our DFT code (289 atoms): 91 s on 32 vCPUs (AMD EPYC).", "r²SCAN+rVV10 single point with a search for lower states in our DFT code, 4 runs (291 atoms): 17 to 36 s each on one H100.", "r²SCAN+rVV10 single point with a search for lower states in our DFT code (289 atoms): 119 s on 32 vCPUs (AMD EPYC).", "r²SCAN displacements of hydrogen in our DFT code, 3 runs (291 atoms): 1,085 to 2,207 s each on 16 vCPUs (Intel Xeon)."]}